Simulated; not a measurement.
{"material": "amorphous SiO₂/largely crystalline HfO₂ with an oxide layer of 75% Ta and 25% P", "family": "dipole layers between amorphous silica and largely crystalline hafnia", "design": {"dopant": "Ta", "codopant": "P", "share": 25}, "added_cations_1e14_per_cm2": {"P": 1.81, "Ta": 5.44}, "method": "Learned potentials made this structure. NEP89 quenched the two films, and PET-MAD relaxed them, and then, with every mass set to 25 u, melted the middle of the stack at 5000 K, held it at 3200 K for 4.5 ps, cooled it to 1400 K in 9 ps and then to 100 K, and relaxed it. r²SCAN at 500 eV (PAW, Γ point, dipole correction) then relaxed it for up to 12 steps, towards 0.12 eV/Å. Atoms tagged 0 stayed where the potentials put them, and those tagged 2 moved as one body. The undoped stacks' and crystalline oxides' values were calculated beforehand in the DFT code, with the same PAW files. A threshold shift is the vacuum step of a blank, which is the same stack with a layer of HfO₂, less this stack's. In trials with P alone, no chain of bonds joined the silica to the hafnia in 3 of 16 cells. The shift of such a cell is that of two separate faces with the oxide between them, and not of a bonded gate stack.", "check_against_measurements": "This method missed its check: for six elements, differences between mean shifts were 0.32 V off, where 0.25 was allowed and predicting no change gives 0.44. That supports a large change's direction, and not its size. The other quantities are unchecked.", "limits": "There is no silicon channel, gate metal or fixed charge, and the layer was put at the interface by hand. The potentials have no explicit long-range electrostatics. PET-MAD's energies favour large dipoles more than r²SCAN's do, so it probably exaggerates differences between layers. The slab's free faces can set its gap. The melt's height is fixed by an assumed volume for each oxide, which the added thickness mostly repeats.", "note": "This is one small glass. Its step scatters from glass to glass by 0.6 to 1.2 V, depending on the layer, so only the mean of many is a prediction. A state's shares are as the DFT code divides it among the atoms, and another division would give other shares.", "zero_of_the_shifts": "The blank only adds HfO₂ to HfO₂, which should shift nothing, yet its vacuum step lies 0.26 ± 0.05 V from that of the stack with no layer, for an unknown cause. So the zero of these shifts is unsure by about that much, and those from the blank were mostly more negative than the measured ones. This layer's mean shift is negative from the blank and positive from the stack with no layer, so the calculation doesn't show which way it moves a threshold.", "threshold_shift_of_all_cells_V": {"mean": -0.209, "standard_error": 0.077, "cells": 125, "mean_from_the_stack_with_no_layer": 0.042}, "r2SCAN": {"vacuum_step_hafnia_less_silica_eV": 0.483, "slab_gap_eV": 3.235, "highest_filled_state_shares": {"O": 0.94, "Si": 0.0, "Hf": 0.05, "P": 0.01, "Ta": 0.0}, "lowest_empty_state_shares": {"O": 0.34, "Si": 0.01, "Hf": 0.01, "P": 0.01, "Ta": 0.63}, "threshold_shift_V": -1.977, "largest_force_left_eV_per_angstrom": 0.08, "dopants": {"P": {"effective_coordination_number": 3.92, "oxygen_bond_angstrom": 1.536, "share_of_its_oxygens_on_Si": 0.25, "share_of_its_oxygens_on_Hf": 0.38}, "Ta": {"effective_coordination_number": 4.66, "oxygen_bond_angstrom": 1.917, "share_of_its_oxygens_on_Si": 0.08, "share_of_its_oxygens_on_Hf": 0.65}}, "Si_O_Si_bridges": 46, "oxygens_on_one_Si": 4, "O_O_bonds": 0}, "HSE06_on_that_structure": {"vacuum_step_hafnia_less_silica_eV": 0.47, "slab_gap_eV": 4.304}, "structure_from_the_learned_potentials": {"cell_angstrom": [10.5, 10.5, 30.0], "elements": "O Si Si O O Si Si O O Si O O Si O O O O O Si O O O O O O O O O Si O O Si O O O Si Si O O O Si O O O Si O O Si O O Si Si Si O Si O O O O Si O O Si Si Si O Si Si O O O O Hf Hf O Hf Hf O O O Hf Hf O O O O O O O O O O Hf O O O Hf Hf Hf O O O O O O Hf O Hf O O O O O O O O O Hf Hf Hf O O O Hf O O O Hf O O Hf Hf Hf O O Hf O O Hf O O Hf O Hf O O O O O O P O Ta O O P Ta O O Ta O Ta O O O O O O O O Ta Ta", "tags": "1000101111101001001100001010101011101111000010000101110001101010001001101211121122121222121222211212211122211212112222212111111212112122221111221111111111111111111111111111", "positions_angstrom": [[10.212, 10.474, 10.089], [2.773, 7.508, 6.144], [5.548, 6.995, 6.948], [3.584, 1.217, 7.889], [1.981, 1.728, 10.432], [3.217, 6.475, 8.655], [9.973, 4.942, 10.638], [4.643, 7.122, 12.286], [4.2, 0.507, 10.316], [4.507, 0.435, 11.9], [8.445, 2.484, 9.218], [2.497, 7.604, 7.744], [1.056, 2.363, 11.642], [8.548, 8.969, 5.986], [0.393, 4.509, 6.723], [0.161, 8.867, 12.234], [6.854, 7.806, 7.46], [10.115, 5.268, 9.086], [3.348, 1.636, 9.496], [10.221, 0.714, 17.079], [9.142, 8.653, 8.557], [6.147, 5.694, 6.187], [2.276, 0.732, 5.757], [8.913, 0.657, 7.524], [0.246, 3.558, 10.924], [10.33, 0.14, 5.379], [0.267, 1.088, 12.285], [8.212, 4.478, 7.43], [10.069, 10.258, 11.706], [4.796, 1.503, 5.607], [8.418, 4.535, 10.983], [2.027, 4.667, 6.677], [3.137, 6.295, 10.275], [8.529, 10.013, 12.125], [3.858, 3.159, 9.707], [0.05, 9.358, 8.977], [5.286, 3.867, 9.594], [1.48, 3.122, 13.054], [6.054, 0.174, 12.199], [2.17, 7.505, 12.173], [6.69, 4.342, 6.887], [7.545, 0.778, 5.263], [4.416, 7.71, 5.992], [2.776, 3.269, 6.267], [7.443, 0.467, 11.459], [5.593, 3.934, 8.03], [2.401, 5.958, 5.709], [9.656, 5.201, 7.538], [9.346, 6.672, 6.928], [8.071, 1.944, 11.776], [8.824, 0.057, 5.992], [4.265, 5.833, 11.377], [0.797, 7.662, 11.367], [0.896, 8.215, 9.835], [1.202, 10.078, 6.084], [2.55, 5.073, 8.165], [4.798, 6.534, 8.309], [10.488, 6.25, 11.436], [5.434, 5.24, 10.452], [6.364, 1.635, 6.02], [6.282, 2.921, 10.412], [6.475, 1.238, 7.602], [7.874, 3.057, 10.628], [3.366, 1.736, 6.374], [7.773, 1.135, 8.586], [0.888, 9.844, 7.675], [3.46, 8.108, 12.894], [8.456, 7.984, 7.252], [6.737, 3.186, 5.775], [3.704, 9.706, 12.609], [7.323, 0.226, 9.853], [1.851, 8.677, 5.491], [4.574, 3.653, 20.33], [4.617, 2.2, 24.311], [3.321, 4.206, 18.332], [8.365, 3.22, 20.66], [9.795, 5.938, 19.279], [2.866, 1.052, 24.735], [10.388, 2.942, 16.157], [9.132, 3.325, 14.031], [2.864, 10.117, 23.208], [6.369, 10.116, 23.206], [8.158, 6.837, 20.23], [4.616, 3.453, 22.729], [4.755, 5.826, 19.784], [6.369, 8.743, 24.676], [9.867, 8.742, 24.687], [8.127, 8.705, 22.724], [4.393, 1.989, 17.118], [2.864, 6.304, 24.736], [6.356, 9.881, 21.12], [4.617, 0.728, 22.92], [9.864, 4.862, 23.212], [8.116, 5.981, 22.916], [6.368, 1.051, 24.734], [2.937, 10.125, 21.1], [9.438, 6.92, 15.698], [4.616, 7.45, 24.308], [2.768, 6.035, 19.375], [1.108, 8.704, 22.724], [8.119, 3.455, 22.727], [9.838, 9.656, 21.074], [1.061, 5.028, 19.311], [5.026, 1.79, 19.518], [1.116, 0.732, 22.919], [2.863, 4.864, 23.214], [4.615, 5.978, 22.921], [1.007, 3.307, 20.578], [8.245, 4.591, 19.11], [6.368, 3.492, 24.682], [7.685, 1.893, 19.3], [8.118, 0.731, 22.916], [1.419, 10.165, 18.853], [9.851, 4.728, 21.092], [1.115, 3.453, 22.732], [2.862, 8.744, 24.676], [6.366, 6.303, 24.735], [8.118, 2.198, 24.31], [6.366, 4.865, 23.211], [3.207, 0.954, 18.732], [4.617, 8.703, 22.724], [2.002, 4.245, 15.683], [0.322, 7.772, 19.262], [8.002, 8.827, 20.562], [8.185, 8.408, 16.092], [8.535, 9.22, 18.639], [6.824, 6.515, 17.555], [8.118, 7.45, 24.307], [2.841, 7.679, 20.491], [9.862, 3.49, 24.686], [10.38, 9.301, 17.748], [1.248, 9.062, 20.587], [1.113, 7.452, 24.309], [9.966, 2.155, 21.049], [9.863, 6.299, 24.737], [9.867, 10.112, 23.21], [9.866, 1.047, 24.737], [1.114, 5.979, 22.921], [4.591, 8.91, 20.484], [7.06, 2.932, 16.272], [6.419, 4.322, 21.073], [6.823, 8.733, 17.46], [2.866, 3.493, 24.687], [1.115, 2.198, 24.314], [5.168, 8.287, 16.348], [2.842, 7.001, 17.546], [2.66, 2.244, 20.168], [0.355, 8.259, 16.197], [6.095, 3.567, 13.289], [7.806, 5.563, 14.992], [4.562, 3.31, 13.218], [6.531, 0.249, 17.394], [7.489, 3.822, 14.714], [4.22, 1.994, 12.439], [1.969, 1.915, 17.148], [0.409, 2.059, 17.316], [3.55, 3.622, 16.603], [2.852, 4.662, 21.069], [0.069, 5.642, 14.395], [6.631, 5.773, 19.185], [0.138, 2.68, 18.65], [0.513, 3.892, 14.555], [9.674, 5.989, 17.313], [5.874, 3.967, 18.567], [4.058, 3.107, 14.599], [4.206, 9.77, 18.778], [6.171, 8.025, 19.435], [3.255, 7.757, 14.452], [4.545, 5.254, 16.041], [3.937, 4.53, 12.43], [6.365, 2.002, 18.02], [3.92, 7.032, 16.078]]}, "structure_after_r2SCAN": {"cell_angstrom": [10.5, 10.5, 30.0], "elements": "O Si Si O O Si Si O O Si O O Si O O O O O Si O O O O O O O O O Si O O Si O O O Si Si O O O Si O O O Si O O Si O O Si Si Si O Si O O O O Si O O Si Si Si O Si Si O O O O Hf Hf O Hf Hf O O O Hf Hf O O O O O O O O O O Hf O O O Hf Hf Hf O O O O O O Hf O Hf O O O O O O O O O Hf Hf Hf O O O Hf O O O Hf O O Hf Hf Hf O O Hf O O Hf O O Hf O Hf O O O O O O P O Ta O O P Ta O O Ta O Ta O O O O O O O O Ta Ta", "tags": "1000101111101001001100001010101011101111000010000101110001101010001001101211121122121222121222211212211122211212112222212111111212112122221111221111111111111111111111111111", "positions_angstrom": [[10.241, 10.48, 10.087], [2.773, 7.508, 6.144], [5.548, 6.995, 6.948], [3.584, 1.217, 7.889], [2.009, 1.745, 10.412], [3.217, 6.475, 8.655], [9.994, 4.94, 10.64], [4.715, 7.226, 12.167], [4.267, 0.558, 10.282], [4.572, 0.503, 11.871], [8.442, 2.489, 9.2], [2.497, 7.604, 7.744], [1.103, 2.403, 11.636], [8.548, 8.969, 5.986], [0.393, 4.509, 6.723], [0.202, 8.872, 12.227], [6.854, 7.806, 7.46], [10.115, 5.268, 9.086], [3.372, 1.664, 9.494], [10.63, 1.038, 16.97], [9.142, 8.653, 8.557], [6.147, 5.694, 6.187], [2.276, 0.732, 5.757], [8.913, 0.657, 7.524], [0.232, 3.533, 10.876], [10.33, 0.14, 5.379], [0.342, 1.112, 12.282], [8.212, 4.478, 7.43], [10.133, 10.282, 11.719], [4.796, 1.503, 5.607], [8.43, 4.556, 10.964], [2.027, 4.667, 6.677], [3.154, 6.282, 10.264], [8.593, 10.039, 12.131], [3.866, 3.193, 9.691], [0.05, 9.358, 8.977], [5.3, 3.887, 9.599], [1.614, 3.225, 12.955], [6.102, 0.17, 12.181], [2.235, 7.558, 12.134], [6.69, 4.342, 6.887], [7.545, 0.778, 5.263], [4.416, 7.71, 5.992], [2.776, 3.269, 6.267], [7.495, 0.474, 11.468], [5.593, 3.934, 8.03], [2.401, 5.958, 5.709], [9.656, 5.201, 7.538], [9.346, 6.672, 6.928], [8.105, 1.962, 11.762], [8.824, 0.057, 5.992], [4.324, 5.884, 11.354], [0.839, 7.668, 11.362], [0.898, 8.208, 9.818], [1.202, 10.078, 6.084], [2.55, 5.073, 8.165], [4.798, 6.534, 8.309], [10.549, 6.243, 11.417], [5.478, 5.277, 10.414], [6.364, 1.635, 6.02], [6.3, 2.937, 10.396], [6.475, 1.238, 7.602], [7.892, 3.072, 10.62], [3.366, 1.736, 6.374], [7.773, 1.135, 8.586], [0.888, 9.844, 7.675], [3.534, 8.189, 12.826], [8.456, 7.984, 7.252], [6.737, 3.186, 5.775], [3.716, 9.793, 12.537], [7.361, 0.222, 9.855], [1.851, 8.677, 5.491], [5.052, 3.962, 20.2], [5.112, 2.552, 24.126], [3.747, 4.526, 18.175], [8.837, 3.551, 20.481], [10.253, 6.262, 19.093], [3.361, 1.404, 24.55], [10.666, 3.266, 16.049], [9.371, 3.606, 13.886], [3.359, 10.47, 23.022], [6.865, 10.468, 23.021], [8.634, 7.164, 20.046], [5.112, 3.805, 22.544], [5.212, 6.123, 19.626], [6.864, 9.096, 24.491], [10.362, 9.094, 24.502], [8.623, 9.057, 22.539], [4.752, 2.255, 17.042], [3.36, 6.656, 24.551], [6.857, 10.212, 20.923], [5.112, 1.081, 22.735], [10.36, 5.215, 23.027], [8.612, 6.333, 22.731], [6.863, 1.403, 24.549], [3.432, 10.489, 20.869], [9.668, 7.252, 15.52], [5.112, 7.803, 24.123], [3.233, 6.351, 19.242], [1.604, 9.057, 22.539], [8.614, 3.807, 22.542], [10.323, 9.983, 20.858], [1.523, 5.362, 19.133], [5.486, 2.079, 19.424], [1.611, 1.084, 22.734], [3.359, 5.216, 23.029], [5.111, 6.33, 22.736], [1.47, 3.643, 20.425], [8.704, 4.92, 18.921], [6.864, 3.845, 24.497], [8.151, 2.219, 19.111], [8.614, 1.084, 22.731], [1.906, 10.465, 18.661], [10.316, 5.066, 20.899], [1.611, 3.806, 22.547], [3.358, 9.096, 24.491], [6.862, 6.655, 24.55], [8.614, 2.551, 24.124], [6.862, 5.217, 23.026], [3.645, 1.217, 18.638], [5.113, 9.055, 22.539], [2.302, 4.544, 15.5], [0.795, 8.098, 19.09], [8.49, 9.152, 20.37], [8.356, 8.696, 15.794], [8.944, 9.473, 18.395], [7.193, 6.791, 17.368], [8.614, 7.803, 24.122], [3.332, 8.015, 20.327], [10.358, 3.843, 24.5], [10.805, 9.613, 17.609], [1.742, 9.383, 20.41], [1.608, 7.804, 24.123], [10.433, 2.497, 20.913], [10.359, 6.651, 24.551], [10.362, 10.465, 23.024], [10.362, 1.4, 24.552], [1.61, 6.332, 22.735], [5.093, 9.235, 20.32], [7.389, 3.234, 16.133], [6.912, 4.664, 20.903], [7.139, 9.064, 17.265], [3.362, 3.846, 24.502], [1.611, 2.55, 24.129], [5.538, 8.516, 16.094], [3.296, 7.273, 17.398], [3.107, 2.584, 20.0], [0.579, 8.632, 15.983], [6.227, 3.698, 13.209], [8.044, 5.84, 14.788], [4.714, 3.384, 13.167], [6.948, 0.573, 17.218], [7.718, 4.097, 14.551], [4.364, 2.085, 12.352], [2.326, 2.285, 17.007], [0.764, 2.404, 17.194], [3.828, 3.836, 16.486], [3.324, 4.991, 20.897], [0.3, 5.93, 14.25], [7.086, 6.095, 19.02], [0.518, 3.044, 18.522], [0.764, 4.189, 14.451], [10.026, 6.369, 17.137], [6.314, 4.255, 18.45], [4.206, 3.111, 14.529], [4.731, 10.07, 18.591], [6.624, 8.301, 19.285], [3.425, 7.852, 14.38], [4.902, 5.389, 15.805], [4.028, 4.606, 12.419], [6.772, 2.315, 17.902], [4.332, 7.198, 15.916]]}, "run_times": ["melt and quench of 2 cells with the learned potential PET-MAD, 64 runs (172 atoms): 3,131 to 8,071 s each on 4 vCPUs (AMD EPYC).", "r²SCAN relaxation, 128 runs (172 atoms): 114 to 1,486 s each on 16 vCPUs (AMD EPYC, Intel Xeon).", "HSE06 single point, 4 runs (172 atoms): 612 to 1,026 s each on 16 vCPUs (AMD EPYC, Intel Xeon)."]}